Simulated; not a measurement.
{"formula": "Mg2Cu3Ge", "space_group": "P6_3/mmc", "property": "plasma frequency and Fermi velocity", "method": {"name": "r²SCAN", "program": "The DFT code and BoltzTraP2 26.3.1", "known_error": "In our tests on 28 metals, its plasma frequencies missed the measured ones by 13% in the median and were mostly too high, most of all in the magnets Fe and FeSn, at 1.7 and 2.6 times the measured."}, "notes": ["BoltzTraP2 interpolated the bands from 1524 irreducible k-points. The sums over the Fermi surface are at 300 K, without spin–orbit coupling. The plasma frequency is Drude's, unscreened. All electrons are taken to have one mean free path λ, which isn't calculated. Correlations that make electrons heavier are left out."], "structure": {"cell": {"a": 5.01, "c": 7.996}, "sites": [["Mg", "4f", "1/3", "2/3", 0.0629], ["Cu", "6h", 0.8294, 0.6588, 0.25], ["Ge", "2a", 0, 0, 0]], "relaxed_in": "r²SCAN", "starting_structure": "a calculated one from the Materials Project"}, "values": {"plasma_frequency_eV": 5.22, "rms_fermi_velocity_1e5_m_per_s": 8.53, "resistivity_times_mean_free_path_1e-16_ohm_m2": 15.7, "lowest_plasma_frequency_eV": 4.45, "highest_plasma_frequency_eV": 6.5, "resistivity_times_mean_free_path_along_best_axis_1e-16_ohm_m2": 10.1, "resistivity_times_mean_free_path_along_worst_axis_1e-16_ohm_m2": 21.6}, "ground_state": {"method": "r²SCAN", "program": "dft", "energy_above_hull_meV_per_atom": 0, "magnetic_order": "none"}, "notes_on_the_results": {"notes": ["The plasma frequency is 4.45 eV in the ab plane and 6.50 along c, with a root mean square of 5.22. On their own k-mesh, these sums have 0.21 states per eV and atom at the Fermi level.", "The resistivity times λ is 21.6 × 10⁻¹⁶ Ω m² in the ab plane and 10.1 along c, with a harmonic mean of 15.7."]}, "run_times": {"this_property": ["r²SCAN single point with band energies (12 atoms, 320 k-points, bands at 48 k-points): 16 s on 4 vCPUs (AMD EPYC).", "r²SCAN single point with band energies, 9 runs (12 atoms, 320 k-points): from 9 s (bands at 105 k-points) to 27 s (bands at 762 k-points) on 16 vCPUs (AMD EPYC), summing to 2.9 min.", "BoltzTraP2, band interpolation and Boltzmann transport, 5 runs (12 atoms, 5 bands): from 8 s (48 irreducible k-points) to 28 s (1,524 irreducible k-points) on 4 vCPUs (Intel Xeon), summing to 70 s.", "Together these used 53 vCPU-minutes."]}}